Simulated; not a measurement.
{"formula": "BaSrNi2", "space_group": "Amm2", "property": "orbital make-up of the electronic states", "method": {"name": "r²SCAN, with Löwdin's projections of the states", "program": "our DFT code", "known_error": "In our tests on 61 crystals, our DFT code and VASP agreed within 0.05 eV on a centre and 1 point on a share nine times in ten, but another choice of orbitals often changes a share by 10 to 60% of itself, and typically moves a centre by 0.1 eV, or by 0.3 for an early metal's d and 0.7 for a metal's p."}, "notes": ["Our DFT code projects the states on free atoms' orbitals, made orthogonal by Löwdin's method, and our own script averages over energy, so counts and shares are approximate.", "A shell's centre is the mean energy of the middle 80% of its filled states, over all its element's atoms, and its marks are the means around their 10% and 90% points. Its count includes its share of the bonds, so a formally empty shell has one too.", "Energies are from the Fermi level, and states are counted down to −12 eV, or −17 for Ba 5p. A shell may have gaps between its marks, so its centre is a mean and needn't be a level. Weight in a distant band can pull a mark far out, and the centre too.", "Densities of states are of both spins, and are converged to about 5%, except beside narrow peaks and in dips. Those at the Fermi level are averaged over about 0.1 eV, so beside a steep edge they take in its tail.", "The rest of the states lies in shells that aren't named, such as most elements' outer s, or in no orbital, as between the atoms. Most metals' empty p shells aren't projected on, so their neighbours' counts and shares take in part of that weight.", "The empty d shells of Ba and Sr are projected on for the shares, and not for the counts.", "The d shells of Ba and Sr are wide enough to take in part of the neighbours' states, so their weight at the Fermi level can be too high.", "These states are calculated without spin–orbit coupling, which would split Ba 5p."], "caution": "The crystal's structure or ground state is in some doubt; see the notes after the results.", "values": {"filled_shells": {"Ba 5p": {"electrons_per_atom": 6.0, "centre_eV": -13.93, "lower_mark_eV": -14.1, "upper_mark_eV": -13.8}, "Ni 3d": {"electrons_per_atom": 9.1, "centre_eV": -1.57, "lower_mark_eV": -2.5, "upper_mark_eV": -0.7}}, "states_at_the_fermi_level_per_eV_per_atom": 0.53, "mean_states_per_eV_per_atom_in_ranges_from_the_fermi_level": {"−1.5 to 0 eV": 1.77, "−0.3 to 0 eV": 0.63, "0 to 0.3 eV": 0.59, "0 to 1.5 eV": 0.88}, "shares_at_the_fermi_level_percent": {"Ni 3d": 47, "Ba 5d": 18, "Sr 4d": 13, "the rest": 23}, "states_at_the_fermi_level_per_eV_per_atom_of_its_element": {"Ba 5d": 0.38, "Sr 4d": 0.27, "Ni 3d": 0.5}}, "structure": {"cell": {"a": 4.25, "b": 4.517, "c": 11.561}, "sites": [["Ba", "2a", 0, 0, 0], ["Sr", "2b", 0.5, 0, 0.2762], ["Ni", "2a", 0, 0, 0.6829], ["Ni", "2b", 0.5, 0, 0.6099]], "relaxed_in": "r²SCAN", "starting_structure": "a calculated one from the Alexandria database"}, "ground_state": {"method": "r²SCAN", "program": "our DFT code", "energy_above_hull_meV_per_atom": 108, "magnetic_order": "antiferromagnetic", "kind_of_order_is_decided_in_this_method": false}, "notes_on_the_results": {"notes": ["Within 1.5 eV of the Fermi level the density of states, per eV and atom and averaged over about 0.1 eV, is highest (3.13) at −1.30 eV. It stays above half of that from −2.58 to −0.78 eV, which reaches beyond those 1.5 eV. Within 1.5 eV of the Fermi level it is lowest (0.52) at +0.10 eV.", "The remaining notes are on the crystal's structure and ground state.", "The magnetic order is undecided, since the lowest states are too close to rank with confidence. Only some starts reach its moments, and DFT often gives such a metal moments that the real one lacks, so this one's may not be real."]}, "run_times": {"this_property": ["Our DFT code, r²SCAN single point with density of states, 2 runs (8 atoms, 216 k-points, 1,440-point k-mesh for the density of states, spin-polarised): 69 to 85 s each on 16 vCPUs (AMD EPYC).", "Of these, the runs added for the analysis of the shells (methods run: r²SCAN) used 18 vCPU-minutes.", "Of these, the runs added for the analysis of the Fermi level (methods run: r²SCAN) used 23 vCPU-minutes.", "A calculation may also rest on runs that weren't added for it."]}}